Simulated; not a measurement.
{"material": "HfSi₂ on O-terminated diamond(001)", "family": "contacts to diamond", "design": {"semiconductor": "diamond", "face": "(001)", "contact": "HfSi2", "termination": "O"}, "name": "HfSi₂ on O-terminated diamond(001)", "semiconductor": "diamond", "semiconductor_face": "(001)", "contact": "HfSi2", "contact_structure": "C49", "contact_space_group": "Cmcm", "spin": "none, so any magnetic order is left out", "terminating_element": "O", "segregated_element": null, "method": "Periodic cells of alternating semiconductor and contact, each with two interfaces and its own orientation of the contact, which takes the strain. The learned potential PET-MAD chose each cell's endings and arrangement. Our DFT code then relaxed all but the semiconductor's middle in r²SCAN (PAW, 480 eV). A barrier joins r²SCAN's Fermi level to the bulk's HSE06 band edges through the electrostatic potential in that middle, with spin–orbit coupling in the valence edge. It and the interface energy are means of the cell's two interfaces. The interface energy is against the bulk semiconductor and the strained contact, whose strain energy is the learned potential's, at the chemical potentials given, which are in the middle of any range that is left free, and against the pure element for any added atoms. That with no reservoir has each cell at the potentials that favour it least, of those that the two crystals allow. A relaxation has settled once its forces are under 0.12 eV/Å and the next step promises under 0.03 eV, or once they are under 0.35 eV/Å and two steps have gained under 0.03 eV.", "check_against_measurements": {"summary": "This method failed its comparison with measurements on such contacts. Against published hole barriers of 38 contacts on bare or terminated diamond, it was 0.62 eV off (root mean square), and 0.31 eV too high on average. The difference between two contacts or terminations was 0.66 eV off, which ties with the 0.67 eV of predicting none. Compounds and interface energies are unchecked. That comparison came before terminated faces were made to keep their order, and a rerun of most of those cases was no better. The calculated gap is 5.30 eV, against a measured 5.47 (as quoted by Baumann and Nemanich, Journal of Applied Physics 83, 2072, 1998). So these values are this method's, and aren't known to be a real contact's.", "properties": {}}, "notes": ["with one cell, the barrier is that of the arrangement found, and another search could give a different one", "the interface energy includes the added atoms' binding, against their own gas or crystal, so it can be negative", "every interface is clean and at 0 K; the search lets the outer 3 to 4 Å of each crystal mix, which for a reactive metal can take up most or all of the contact, as that may be only 11 Å thick", "the search is short and can miss the lowest arrangement, and the barriers have no image lowering or band bending", "the k-mesh is shifted to leave out the zone's centre, so states at a band's very edge aren't sampled; a negative barrier means that the Fermi level lies in the band, and its size is rough", "VASP supplied the band edges' small steps from the k-mesh to the true extrema, and the spin–orbit shift", "each face has one terminating atom for each of its outer atoms, and the search favoured arrangements that keep that layer on it under the contact"], "electron_barrier_eV": 2.78, "hole_barrier_eV": 2.52, "hse06_band_gap_eV": 5.3, "interface_energy_J_per_m2": -5.9, "interface_energy_with_no_reservoir_J_per_m2": -5.36, "values_are": "means over the cells", "cells_without_a_result": 0, "barrier_standard_error_eV": 0.52, "barrier_standard_error_is": "from the 0.52 eV by which such a contact's cells usually scatter", "chemical_potentials_against_the_elements_eV": {"C": 0.0, "Hf": -0.84, "Si": -0.42}, "cells": [{"contact_face": "(010)", "contact_strains_percent": [-2.2, -2.6], "area_angstrom2": 25.4, "formula": "C88Hf8O8Si12", "electron_barrier_eV": 2.78, "hole_barrier_eV": 2.52, "interface_energy_J_per_m2": -5.9, "k_mesh": [6, 6, 1], "largest_force_eV_per_angstrom": 0.227, "relaxation_settled": true, "thickest_mixed_layer_angstrom": 0.0, "contact_atoms": 20, "contact_atoms_over_3.6_angstrom_from_the_semiconductors": 16, "structure_from_the_learned_potential": {"lattice_angstrom": [[5.035, 0.0, 0.0], [0.0, 5.035, 0.0], [1.275, 2.512, 35.253]], "species": ["Si", "Si", "Si", "Si", "Hf", "Hf", "O", "O", "O", "O", "C", "C", "C", "C", "C", "C", "C", "C", "C", "C", "C", "C", "C", "C", "C", "C", "C", "C", "C", "C", "C", "C", "C", "C", "C", "C", "C", "C", "C", "C", "C", "C", "C", "C", "C", "C", "C", "C", "C", "C", "C", "C", "C", "C", "C", "C", "C", "C", "C", "C", "C", "C", "C", "C", "C", "C", "C", "C", "C", "C", "C", "C", "C", "C", "C", "C", "C", "C", "C", "C", "C", "C", "C", "C", "C", "C", "C", "C", "C", "C", "C", "C", "C", "C", "C", "C", "C", "C", "O", "O", "O", "O", "Hf", "Hf", "Si", "Si", "Si", "Si", "Hf", "Hf", "Si", "Si", "Si", "Si", "Hf", "Hf"], "cartesian_positions_angstrom": [[3.765, 1.257, -13.468], [1.26, 3.766, -13.467], [3.763, 3.767, -13.46], [1.261, 1.26, -13.46], [5.03, -0.004, -11.346], [2.51, 2.513, -11.23], [3.802, 1.252, -10.165], [1.22, 3.774, -10.161], [3.794, 3.78, -10.162], [1.222, 1.249, -10.157], [4.209, 1.258, -8.826], [0.812, 3.766, -8.823], [4.204, 3.772, -8.824], [0.816, 1.261, -8.819], [1.181, 2.515, -8.018], [3.852, 2.513, -8.021], [3.85, -0.001, -8.011], [1.174, 5.03, -8.02], [2.518, 2.518, -7.196], [2.507, 5.037, -7.197], [5.034, 2.511, -7.039], [5.034, -0.006, -7.033], [2.516, 3.778, -6.276], [2.52, 1.262, -6.275], [5.036, 3.767, -6.181], [5.034, 1.254, -6.179], [1.27, 3.776, -5.336], [3.763, 1.26, -5.336], [1.272, 1.256, -5.34], [3.764, 3.778, -5.342], [1.273, 2.514, -4.449], [3.763, 2.522, -4.45], [1.272, 0.001, -4.448], [3.764, -0.001, -4.449], [2.518, 2.518, -3.561], [2.518, 0.0, -3.561], [0.0, 2.518, -3.561], [0.0, 0.0, -3.561], [2.518, 3.777, -2.67], [2.518, 1.259, -2.67], [0.0, 3.777, -2.67], [0.0, 1.259, -2.67], [3.777, 1.259, -1.78], [3.777, 3.777, -1.78], [1.259, 1.259, -1.78], [1.259, 3.777, -1.78], [3.777, 2.518, -0.89], [3.777, 5.036, -0.89], [1.259, 2.518, -0.89], [1.259, 5.036, -0.89], [0.0, 0.0, 0.0], [0.0, 2.518, 0.0], [2.518, 0.0, 0.0], [2.518, 2.518, 0.0], [0.0, 1.259, 0.89], [0.0, 3.777, 0.89], [2.518, 1.259, 0.89], [2.518, 3.777, 0.89], [1.259, 3.777, 1.78], [1.259, 1.259, 1.78], [3.777, 3.777, 1.78], [3.777, 1.259, 1.78], [1.259, 0.0, 2.67], [1.259, 2.518, 2.67], [3.777, 0.0, 2.67], [3.777, 2.518, 2.67], [2.518, 2.518, 3.561], [2.518, 0.0, 3.561], [5.036, 2.518, 3.561], [5.036, 0.0, 3.561], [2.517, 3.777, 4.442], [2.513, 1.259, 4.441], [5.033, 3.776, 4.452], [-0.001, 1.259, 4.453], [1.271, 3.777, 5.339], [3.762, 3.773, 5.337], [3.759, 1.26, 5.333], [1.27, 1.259, 5.338], [1.274, 5.038, 6.224], [3.76, 5.036, 6.218], [3.76, 2.515, 6.224], [1.273, 2.516, 6.224], [5.033, 5.029, 7.063], [5.034, 2.518, 7.064], [2.517, 2.518, 7.16], [2.518, 5.031, 7.162], [5.035, 1.256, 7.913], [5.039, 3.774, 7.921], [2.521, 1.258, 8.081], [2.522, 3.773, 8.088], [1.178, 1.254, 8.896], [3.861, 3.774, 8.903], [1.182, 3.774, 8.899], [3.859, 1.257, 8.9], [0.828, 2.509, 9.705], [4.221, 2.51, 9.706], [0.827, 0.0, 9.706], [4.221, 5.041, 9.707], [1.24, 5.022, 11.042], [1.234, 2.516, 11.045], [3.804, 2.524, 11.043], [3.812, 5.026, 11.047], [2.524, 1.255, 12.112], [5.042, 3.772, 12.226], [1.276, -0.002, 14.34], [3.778, 2.504, 14.34], [1.275, 2.506, 14.348], [3.779, 5.033, 14.349], [5.042, 1.25, 16.48], [2.526, 3.769, 16.477], [2.524, 1.252, 17.29], [5.044, 3.768, 17.282], [3.786, 5.024, 18.844], [1.266, 2.509, 18.852], [1.267, 5.027, 19.653], [3.784, 2.507, 19.655]]}, "structure_relaxed_in_r2scan": {"lattice_angstrom": [[5.035, 0.0, 0.0], [0.0, 5.035, 0.0], [1.258, 2.522, 35.356]], "species": ["Si", "Si", "Si", "Si", "Hf", "Hf", "O", "O", "O", "O", "C", "C", "C", "C", "C", "C", "C", "C", "C", "C", "C", "C", "C", "C", "C", "C", "C", "C", "C", "C", "C", "C", "C", "C", "C", "C", "C", "C", "C", "C", "C", "C", "C", "C", "C", "C", "C", "C", "C", "C", "C", "C", "C", "C", "C", "C", "C", "C", "C", "C", "C", "C", "C", "C", "C", "C", "C", "C", "C", "C", "C", "C", "C", "C", "C", "C", "C", "C", "C", "C", "C", "C", "C", "C", "C", "C", "C", "C", "C", "C", "C", "C", "C", "C", "C", "C", "C", "C", "O", "O", "O", "O", "Hf", "Hf", "Si", "Si", "Si", "Si", "Hf", "Hf", "Si", "Si", "Si", "Si", "Hf", "Hf"], "cartesian_positions_angstrom": [[3.77, 1.26, -13.514], [1.265, 3.765, -13.514], [3.767, 3.765, -13.501], [1.267, 1.26, -13.502], [5.035, -0.005, -11.4], [2.518, 2.513, -11.262], [3.81, 1.255, -10.166], [1.224, 3.768, -10.166], [3.804, 3.773, -10.159], [1.229, 1.255, -10.16], [4.213, 1.263, -8.841], [0.824, 3.765, -8.84], [4.212, 3.767, -8.838], [0.826, 1.264, -8.839], [1.183, 2.514, -8.02], [3.855, 2.514, -8.019], [3.855, -0.003, -8.024], [1.177, 5.032, -8.028], [2.518, 2.522, -7.203], [2.513, 5.038, -7.213], [5.037, 2.519, -7.035], [5.036, -0.0, -7.04], [2.518, 3.782, -6.278], [2.514, 1.26, -6.282], [5.032, 3.779, -6.182], [5.035, 1.257, -6.182], [1.267, 3.778, -5.341], [3.762, 1.262, -5.343], [1.27, 1.258, -5.341], [3.766, 3.782, -5.339], [1.273, 2.517, -4.452], [3.762, 2.521, -4.452], [1.271, 0.001, -4.45], [3.764, 0.005, -4.45], [2.518, 2.518, -3.561], [2.518, 0.0, -3.561], [0.0, 2.518, -3.561], [0.0, 0.0, -3.561], [2.518, 3.777, -2.67], [2.518, 1.259, -2.67], [0.0, 3.777, -2.67], [0.0, 1.259, -2.67], [3.777, 1.259, -1.78], [3.777, 3.777, -1.78], [1.259, 1.259, -1.78], [1.259, 3.777, -1.78], [3.777, 2.518, -0.89], [3.777, 5.036, -0.89], [1.259, 2.518, -0.89], [1.259, 5.036, -0.89], [0.0, 0.0, 0.0], [0.0, 2.518, 0.0], [2.518, 0.0, 0.0], [2.518, 2.518, 0.0], [0.0, 1.259, 0.89], [0.0, 3.777, 0.89], [2.518, 1.259, 0.89], [2.518, 3.777, 0.89], [1.259, 3.777, 1.78], [1.259, 1.259, 1.78], [3.777, 3.777, 1.78], [3.777, 1.259, 1.78], [1.259, 0.0, 2.67], [1.259, 2.518, 2.67], [3.777, 0.0, 2.67], [3.777, 2.518, 2.67], [2.518, 2.518, 3.561], [2.518, 0.0, 3.561], [5.036, 2.518, 3.561], [5.036, 0.0, 3.561], [2.52, 3.777, 4.447], [2.52, 1.258, 4.448], [5.038, 3.776, 4.454], [-0.0, 1.259, 4.455], [1.273, 3.78, 5.342], [3.767, 3.778, 5.341], [3.765, 1.261, 5.344], [1.272, 1.262, 5.34], [1.272, 5.039, 6.229], [3.764, 5.036, 6.232], [3.766, 2.521, 6.231], [1.27, 2.521, 6.23], [5.036, 5.033, 7.073], [5.036, 2.524, 7.075], [2.518, 2.517, 7.169], [2.516, 5.035, 7.172], [5.033, 1.26, 7.922], [5.034, 3.779, 7.937], [2.514, 1.26, 8.095], [2.522, 3.775, 8.098], [1.177, 1.259, 8.91], [3.852, 3.779, 8.92], [1.186, 3.776, 8.912], [3.852, 1.263, 8.907], [0.823, 2.513, 9.727], [4.212, 2.511, 9.727], [0.824, 0.004, 9.724], [4.213, 5.049, 9.727], [1.23, 5.035, 11.045], [1.223, 2.515, 11.052], [3.803, 2.519, 11.046], [3.81, 5.04, 11.052], [2.516, 1.259, 12.148], [5.034, 3.777, 12.286], [1.266, 0.006, 14.387], [3.767, 2.511, 14.388], [1.264, 2.511, 14.4], [3.769, 5.041, 14.401], [5.034, 1.258, 16.533], [2.516, 3.776, 16.519], [2.515, 1.26, 17.355], [5.036, 3.774, 17.342], [3.777, 5.033, 18.888], [1.256, 2.519, 18.901], [1.258, 5.034, 19.71], [3.776, 2.517, 19.724]]}}], "notes_on_the_results": {"notes": ["the search could add or remove atoms at the chemical potentials given, as if from a reservoir, and the interface energy includes what that gained; had the two crystals been their only source, with pure elements left over, the same cells would give −5.36 J/m², or less if those elements reacted in turn"]}, "run_times": ["structure search with the learned potential PET-MAD (116 atoms): 759 s on 16 vCPUs (AMD EPYC).", "r²SCAN relaxation in our DFT code (116 atoms): 540 s on 16 vCPUs (Intel Xeon).", "r²SCAN single point in our DFT code (116 atoms): 313 s on 16 vCPUs (Intel Xeon)."]}